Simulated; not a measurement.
{"formula": "C4H9NO3", "space_group": "P2_12_12_1", "property": "electric field gradients and quadrupole couplings", "method": {"name": "r²SCAN+rVV10", "program": "dft", "known_error": "In our tests on 74 crystals, 83 quadrupole couplings of various elements lay typically 10% from the measured ones, and within 25% four times in five, though small ones can be far off."}, "notes": ["The gradients are for atoms at rest. Vzz is the tensor's principal value of largest size. A coupling is the size of eQVzz/h, for the isotope's tabulated quadrupole moment Q (Stone, IAEA, INDC(NDS)-0833, 2021). A site's number counts its element's sites in the structure's order.", "Our tests had no ²H, and no ¹⁴N in a molecule. Where water or a CH₃, NH₃ or NH₄ group turns, a measured coupling is an average, and can be far smaller.", "The remaining notes are on the crystal's structure and ground state.", "In a crystal of molecules, the gap in r²SCAN+rVV10 was typically 35 to 45% narrower than by G₀W₀ in our tests."], "caution": "Some of these results are doubtful; see the notes after them.", "structure": {"cell": {"a": 5.068, "b": 7.479, "c": 13.552}, "sites": [["C", "4a", 0.0567, 0.0792, 0.2492], ["C", "4a", 0.0795, 0.4174, 0.4548], ["C", "4a", 0.1497, 0.1532, 0.1499], ["C", "4a", 0.1786, 0.0084, 0.0709], ["H", "4a", 0.0398, 0.3264, 0.7964], ["H", "4a", 0.0085, 0.2514, 0.1232], ["H", "4a", 0.0089, 0.73, 0.5936], ["H", "4a", 0.0474, 0.3297, 0.5181], ["H", "4a", 0.128, 0.6296, 0.6936], ["H", "4a", 0.154, 0.3369, 0.3938], ["H", "4a", 0.1773, 0.091, 0.5973], ["H", "4a", 0.2285, 0.5163, 0.4754], ["H", "4a", 0.2033, 0.9791, 0.4293], ["O", "4a", 0.1876, 0.5553, 0.2411], ["O", "4a", 0.2171, 0.8995, 0.4877], ["O", "4a", 0.2321, 0.0466, 0.3118], ["N", "4a", 0.0937, 0.7532, 0.6614]], "relaxed_in": "r²SCAN+rVV10", "starting_structure": "a measured one from the Crystallography Open Database"}, "values": {"sites": {"C1": {"Vzz_1e21_V_per_m2": 3.67, "asymmetry": 0.17}, "C2": {"Vzz_1e21_V_per_m2": 0.77, "asymmetry": 0.37}, "C3": {"Vzz_1e21_V_per_m2": 3.52, "asymmetry": 0.16}, "C4": {"Vzz_1e21_V_per_m2": 3.34, "asymmetry": 0.31}, "H1": {"Vzz_1e21_V_per_m2": 2.45, "asymmetry": 0.05, "isotope": "2H", "quadrupole_coupling_size_MHz": 0.169, "highest_NQR_line_MHz": 0.129}, "H2": {"Vzz_1e21_V_per_m2": 2.67, "asymmetry": 0.08, "isotope": "2H", "quadrupole_coupling_size_MHz": 0.185, "highest_NQR_line_MHz": 0.142}, "H3": {"Vzz_1e21_V_per_m2": 2.89, "asymmetry": 0.02, "isotope": "2H", "quadrupole_coupling_size_MHz": 0.2, "highest_NQR_line_MHz": 0.151}, "H4": {"Vzz_1e21_V_per_m2": 2.8, "asymmetry": 0.04, "isotope": "2H", "quadrupole_coupling_size_MHz": 0.193, "highest_NQR_line_MHz": 0.147}, "H5": {"Vzz_1e21_V_per_m2": 2.57, "asymmetry": 0.02, "isotope": "2H", "quadrupole_coupling_size_MHz": 0.177, "highest_NQR_line_MHz": 0.134}, "H6": {"Vzz_1e21_V_per_m2": 2.78, "asymmetry": 0.04, "isotope": "2H", "quadrupole_coupling_size_MHz": 0.192, "highest_NQR_line_MHz": 0.146}, "H7": {"Vzz_1e21_V_per_m2": 2.54, "asymmetry": 0.04, "isotope": "2H", "quadrupole_coupling_size_MHz": 0.176, "highest_NQR_line_MHz": 0.133}, "H8": {"Vzz_1e21_V_per_m2": 2.73, "asymmetry": 0.02, "isotope": "2H", "quadrupole_coupling_size_MHz": 0.189, "highest_NQR_line_MHz": 0.143}, "H9": {"Vzz_1e21_V_per_m2": 2.91, "asymmetry": 0.16, "isotope": "2H", "quadrupole_coupling_size_MHz": 0.201, "highest_NQR_line_MHz": 0.159}, "O1": {"Vzz_1e21_V_per_m2": -13.0, "asymmetry": 0.54, "isotope": "17O", "quadrupole_coupling_size_MHz": 8.08, "highest_NQR_line_MHz": 2.31}, "O2": {"Vzz_1e21_V_per_m2": 15.7, "asymmetry": 0.94, "isotope": "17O", "quadrupole_coupling_size_MHz": 9.72, "highest_NQR_line_MHz": 2.6}, "O3": {"Vzz_1e21_V_per_m2": -12.8, "asymmetry": 0.46, "isotope": "17O", "quadrupole_coupling_size_MHz": 7.95, "highest_NQR_line_MHz": 2.3}, "N": {"Vzz_1e21_V_per_m2": 2.45, "asymmetry": 0.32, "Vzz_axis": "towards a neighbouring C", "isotope": "14N", "quadrupole_coupling_size_MHz": 1.21, "highest_NQR_line_MHz": 1.01}}}, "ground_state": {"method": "r²SCAN+rVV10", "program": "dft", "energy_above_hull_meV_per_atom": 108, "magnetic_order": "none"}, "notes_on_the_results": {"notes": ["By Löwdin's projections, N's p orbital along the axis of Vzz holds 1.26 electrons, and the two across it 1.42 each on average. These counts move charge from anions to cations, so they compare only between sites with like neighbours, and to about 0.03 electron. In our tests an imbalance of under 0.2 electron followed the gradient poorly.", "Where the asymmetry is near 1, Vzz's sign and axis say little."]}, "run_times": {"this_property": ["r²SCAN+rVV10 single point with electric field gradients (68 atoms, 80 k-points): 29 s on 16 vCPUs (Intel Xeon).", "r²SCAN+rVV10 single point (68 atoms, 80 k-points): 37 s on 16 vCPUs (Intel Xeon).", "Together these used 18 vCPU-minutes."]}}